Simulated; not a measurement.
{"formula": "Ni2Ge", "space_group": "Pmmn", "property": "Bader charges", "method": {"name": "r²SCAN, with Bader's analysis of the density", "program": "our DFT code", "known_error": "In our tests on over 100 crystals, our DFT code's and VASP's mean charges of an element differed by 0.01 e in the median, and by about 0.3 e at most, in perchlorates, where our DFT code's match a calculation with all the electrons."}, "notes": ["Sites are numbered by element in the order of the structure's list, and are given only where an element's atoms differ by 0.05 e or more.", "A Bader charge is not an oxidation state: in a salt it's usually smaller, and in an alloy it also counts how the atoms share the space.", "Our own script averages the atoms' charges, and gives any maximum of the density on a bond between two like atoms of a non-metal or metalloid to those atoms.", "Electrons between the atoms, as in an electride, count as an atom's unless the density has a maximum there."], "caution": "The crystal's structure or ground state is in some doubt; see the notes after the results.", "structure": {"origin_choice": 2, "cell": {"a": 2.841, "b": 3.818, "c": 6.497}, "sites": [["Ni", "2a", 0.25, 0.25, 0.1138], ["Ni", "2b", 0.25, 0.75, 0.5481], ["Ge", "2a", 0.25, 0.25, 0.758]], "relaxed_in": "r²SCAN", "starting_structure": "a calculated one from the Alexandria database"}, "values": {"mean_charges_e": {"Ni": -0.04, "Ge": 0.08}, "charges_of_unlike_sites_e": {"Ni1": 0.01, "Ni2": -0.09}, "mean_basin_volumes_Å3": {"Ni": 11.1, "Ge": 13.1}}, "ground_state": {"method": "r²SCAN", "program": "our DFT code", "energy_above_hull_meV_per_atom": 40, "magnetic_order": "none"}, "notes_on_the_results": {"notes": ["The remaining notes are on the crystal's structure and ground state.", "Another structure of this formula, one from the Materials Project in space group Pnma, lies 38 meV per atom below the crystal."]}, "run_times": {"this_property": ["Our DFT code, r²SCAN single point with Bader charges (6 atoms, 1,296 k-points): 33 s on 4 vCPUs (AMD EPYC)."]}}